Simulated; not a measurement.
{"material": "amorphous Sb₉As₇Se₈₄", "nominal_atomic_percent": {"As": 7.0, "Sb": 9.0, "Se": 84.0}, "how_its_cells_were_made": "A learned potential (a NEP) cooled 6 melts of about 100 atoms (starting temperature 1200 K) at 0.7 K/ps, under 0.3 GPa, and another, PET-MAD, annealed them. VASP, in r²SCAN+rVV10 without spin, then relaxed each glass's atoms and volume at 0 K. The melts were cooled under a load, which was chosen to bring six trial glasses near their measured densities. So fast a quench leaves more disorder than a real glass has, and the composition may really crystallise or unmix.", "cell": "Number 4 of 6. One cell's values scatter about the glass's.", "atoms_in_the_cell": {"As": 7, "Sb": 9, "Se": 84}, "structure": {"method": "A learned potential's quench, last relaxed in r²SCAN+rVV10 by our DFT code.", "cubic_cell_side_angstrom": 14.633, "positions_angstrom": {"As": [[9.56, 11.68, 5.3], [10.98, 12.91, 10.65], [2.57, 2.17, 3.39], [1.84, 4.81, 8.86], [13.28, 3.66, 3.59], [1.14, 0.3, 8.14], [3.74, 7.98, 7.81]], "Sb": [[2.48, 10.98, 5.86], [5.77, 6.77, 0.26], [14.03, 11.52, 8.08], [11.48, 6.13, 9.21], [5.54, 3.51, 8.76], [0.89, 11.87, 11.73], [2.56, 4.88, 13.32], [13.64, 2.5, 9.99], [5.98, 3.36, 4.96]], "Se": [[6.72, 1.91, 10.5], [2.57, 10.35, 13.18], [11.38, 0.93, 3.26], [2.8, 6.95, 9.76], [9.29, 10.74, 13.14], [4.42, 10.54, 10.41], [7.27, 9.2, 6.37], [7.16, 5.69, 2.27], [6.94, 12.75, 3.33], [6.8, 7.27, 3.97], [0.79, 8.1, 3.01], [4.28, 13.09, 13.79], [8.31, 14.53, 8.52], [3.13, 11.41, 3.31], [1.0, 3.16, 14.52], [5.2, 12.74, 10.2], [11.04, 13.96, 12.8], [9.65, 2.83, 13.46], [6.67, 7.77, 10.45], [13.82, 9.93, 11.22], [8.57, 0.76, 4.84], [0.71, 0.84, 11.24], [6.05, 9.55, 11.84], [7.22, 4.92, 12.54], [12.29, 13.77, 4.49], [11.35, 11.8, 3.64], [4.41, 5.97, 6.6], [2.27, 14.56, 6.05], [5.69, 0.15, 14.55], [6.12, 2.88, 12.57], [6.89, 11.39, 6.99], [1.06, 6.26, 4.46], [8.94, 11.58, 10.99], [10.73, 11.85, 7.5], [13.24, 1.81, 2.05], [9.91, 0.4, 10.12], [5.42, 5.96, 11.28], [4.14, 0.31, 3.26], [1.05, 10.26, 0.38], [0.89, 6.91, 13.66], [10.32, 3.99, 10.12], [0.72, 4.61, 2.77], [13.69, 6.06, 0.19], [0.21, 2.46, 7.65], [10.85, 6.54, 3.64], [4.51, 7.02, 4.47], [3.68, 13.85, 11.64], [13.52, 14.07, 7.97], [13.45, 9.21, 3.61], [9.38, 8.81, 9.33], [11.98, 3.22, 13.15], [7.82, 14.03, 13.79], [0.16, 4.8, 10.61], [1.73, 8.56, 6.62], [12.56, 5.07, 7.08], [12.12, 5.58, 13.11], [1.73, 11.77, 9.23], [2.46, 1.66, 1.02], [10.67, 8.86, 12.92], [11.62, 8.36, 2.38], [12.84, 9.6, 13.37], [9.43, 3.52, 7.97], [11.31, 9.76, 8.37], [5.58, 12.29, 5.21], [9.13, 14.5, 1.03], [3.23, 3.09, 9.86], [9.84, 0.1, 6.68], [11.48, 4.71, 2.33], [9.12, 2.27, 1.02], [4.07, 4.93, 0.8], [1.38, 12.05, 1.87], [5.99, 1.71, 2.92], [9.3, 6.85, 8.0], [11.49, 2.93, 7.06], [0.86, 0.63, 4.27], [5.52, 1.69, 6.87], [14.38, 0.61, 13.39], [8.59, 3.13, 4.79], [9.35, 9.33, 5.09], [13.14, 13.24, 13.58], [4.38, 8.56, 1.53], [5.67, 10.36, 0.72], [7.42, 10.73, 2.25], [0.04, 11.54, 5.54]]}}, "density": {"method": "The volume that VASP's r²SCAN+rVV10 gave after the learned potential's quench.", "known_error": "It was about 4% under the measured density in 32 chalcogenide glasses and films.", "g_per_cm3": 4.37}, "thermal_conductivity": {"method": "Calculated by the harmonic theory of Allen and Feldman, in r²SCAN+rVV10 without spin, by our plane-wave PAW DFT code. That relaxed the cell's atoms again at its volume, to 0.003 eV/Å, and found its force constants by perturbation theory, at 300 eV and Γ. They were interpolated to 4×4×4 wavevectors, with the long-ranged forces of the Born charges. A mode's diffusivity sums its couplings to the others by the heat flux, and we gave that sum's delta function a Gaussian's standard deviation of 0.34 meV, which is four spacings of the lower half of the modes. The modes have Bose–Einstein statistics, and the structure is frozen at every temperature. Anharmonicity, the long free paths of sound waves, any electrons' heat and a film's interfaces are left out.", "known_error": "It usually reads low, and it failed its check on changes. For about 35 chalcogenide glasses and films at room temperature, it gave a median of about 0.75 of the measured value, and 0.6 to 1.15 for eight in ten. Most bulk selenides read about 0.7, as did Ge₂Sb₂Te₅, the best-measured film, while one laboratory's films and two Te-rich glasses mostly read high. It followed the changes among bulk Ge–Ga–Se glasses, but among like tellurides it did worse than assuming none. Other temperatures are unchecked, and many such glasses soften or crystallise below 600 K.", "at_300_k_w_per_m_k": 0.138, "along_x_y_and_z_at_300_k_w_per_m_k": [0.129, 0.164, 0.121], "by_temperature_w_per_m_k": {"100 K": 0.128, "150 K": 0.134, "200 K": 0.136, "250 K": 0.137, "300 K": 0.138, "400 K": 0.139, "500 K": 0.139, "600 K": 0.139}}, "run_times": ["r²SCAN+rVV10 relaxation, perturbation theory with a field and Allen–Feldman sums in our DFT code (100 atoms): 1,342 s on 16 vCPUs (AMD EPYC)."]}